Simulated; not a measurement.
{"fragment": "CH2N", "formula": "CH2N", "face": "IrAl(110)", "about": "Part of a network of reactions for the thermal atomic layer deposition of IrAl on itself. The slab was cut from the crystal at rev-vdW-DF2's lattice (a = 3.006 Å), and is 6.5 Å thick, with its lowest 50% of atoms held and Al and Ir outermost. In rev-vdW-DF2 it had the lowest surface energy, by only 1 to 3%, of 8 endings of 5 low-index faces that aren't polar, each in its smallest cell, at chemical potentials midway between those of the film's equilibria with its two neighbouring solids. In rev-vdW-DF2's tests of this slab with Cl, CO and an adatom, a finer k-mesh than the energies' moved an energy of adsorption by up to 0.04 eV (2.2%), a wider cell (where the site was the same) by 0.02 eV (1.0%), and more held layers by 0.08 eV (4.1%), where the percentages are of those energies' mean size.", "method": "Plane-wave PAW DFT. rev-vdW-DF2 made the structures and vibrations, from starts that learned potentials proposed, and r²SCAN+rVV10, optB88-vdW and RPBE are single points on those structures. optB88-vdW is close kin to rev-vdW-DF2, so their agreement shows little, and RPBE has no dispersion, so it binds large fragments too weakly. A star marks what is adsorbed. Each fragment is alone in its cell on a clean face, where a film that grows is crowded and rough. Energies are electronic, with no zero-point energy unless they say so. The slab is Al32Ir32, with its lowest 32 atoms held, in a cell of 1.02 nm² by 22.5 Å, with a dipole correction. Its k-mesh is 2×2 shifted for structures and 3×3 for energies, which are extrapolated from a Gaussian smearing of 0.2 eV. Each energy had a search for lower electronic states. rev-vdW-DF2's also tested for a magnet, and the other methods have spin only where it found one. Free molecules and solids were relaxed in rev-vdW-DF2 too, in cells and meshes of their own, and each method has one cutoff for them and the slab. Atoms count as bonded within 1.22 times the sum of their covalent radii plus 0.1 Å, and hollows of different stacking aren't told apart. Wavenumbers are with the slab held still, so by the reduced mass the stretch of a bond to one of its atoms is too low, by up to about half where that atom is much the lighter.", "search": "The learned potential PET-MAD relaxed 40 starts, which were made by docking it at random sites. It then tried 16 changes to the lowest. Another learned potential relaxed 96 more starts. DFT relaxed 2 of the proposed structures.", "known_errors": ["Against 9 binding energies of H, O and small molecules on Ru, Rh and Ir, derived from measurements, the mean absolute error was 0.33 eV (29% of the mean size) in rev-vdW-DF2, 0.49 (43%) in r²SCAN+rVV10, 0.33 (29%) in optB88-vdW and 0.29 (25%) in RPBE. In rev-vdW-DF2, all of them were too strong. RPBE's error is mostly that of NH₃ and two alkanes, which it binds too weakly or not at all. In rev-vdW-DF2, 7 differences between them of over 0.2 eV (0.61 on average) were 25% off, and 100% had the right sign. So rev-vdW-DF2 missed our pass mark (0.2 eV and 25%, with differences under 50% off and 85% right in sign). Trends between faces are barely tested. No measured case had a halogen, a precursor or a large ligand, or was on Mo or a compound.", "A random 75 early fragments were searched again, about three times as hard and from another seed. In rev-vdW-DF2 that found a state over 0.1 eV lower (3% of a mean formation energy) in 6 of them, by at most 0.8 eV. The larger ones among them had had about 50 to 65 starts on PET-MAD, where later ones have 112."], "first_starts_that_became_something_else_on_PET-MAD": {"HCN* + H*": 1}, "formation_energy_eV": {"reaction": "CH4(g) + NH3(g) → CH2N* + 2.5 H2(g)", "rev-vdW-DF2": 1.04, "r²SCAN+rVV10": 1.14, "optB88-vdW": 1.03, "RPBE": 1.9, "range": "0.87 eV, 68% of their mean size (0.11 eV without RPBE)", "signs": "agree"}, "in_rev-vdW-DF2": {"bonded": "C to 1 Ir; N to 1 Al and 2 Ir", "bonds_to_the_slab_Å": {"C1–Ir(s)": [2.22], "N4–Al(s)": [1.87], "N4–Ir(s)": [2.09, 2.19]}, "own_bonds_Å": {"C1–H2": 1.09, "C1–H3": 1.1, "C1–N4": 1.37}, "bader_charge_e": -0.89, "bader_charges_e": {"C1": 0.36, "H2": 0.04, "H3": 0.04, "N4": -1.34}, "work_function_eV": {"clean": 5.22, "with_it": 4.82}, "d_band_centre_of_the_bonded_atoms_when_clean_eV": -1.69, "largest_move_of_a_slab_atom_Å": 0.27, "wavenumbers_cm-1": "199 254 388 414 520 740 937 1113 1236 1457 2982 3072", "poses_and_their_eV_above_it_on_the_structures_mesh": [["C to 1 Ir; N to 2 Al and 1 Ir", -0.04], ["C to 1 Ir; N to 1 Al and 2 Ir", 0.0]], "structure_Å": "C1 0.00 0.00 1.93; H2 0.92 -0.25 2.46; H3 -0.93 -0.19 2.48; N4 0.02 1.06 1.06; Ir(s) -0.07 -0.77 -0.15; Al(s) -1.30 1.86 0.01; Ir(s) 1.62 1.56 -0.18"}, "run_times": ["a search for a fragment's poses with the learned potential PET-MAD (68 atoms): 135 s on 16 vCPUs (Intel Xeon).", "relaxations with a learned potential, and not DFT (68 atoms): 9 s on one shared H100.", "rev-vdW-DF2 relaxation of a slab, 3 runs (64 to 68 atoms): 18 to 68 s each on 16 vCPUs (AMD EPYC).", "rev-vdW-DF2 single point on a slab, with a search for lower electronic states, 4 runs (64 to 68 atoms): 18 to 460 s each on 16 vCPUs (AMD EPYC, Intel Xeon).", "r²SCAN+rVV10 single point on a slab, with a search for lower electronic states, 2 runs (64 to 68 atoms): 67 to 265 s each on 16 vCPUs (AMD EPYC, Intel Xeon).", "optB88-vdW single point on a slab, with a search for lower electronic states, 2 runs (64 to 68 atoms): 24 to 34 s each on 16 vCPUs (AMD EPYC).", "RPBE single point on a slab, with a search for lower electronic states, 2 runs (64 to 68 atoms): 18 to 65 s each on 16 vCPUs (AMD EPYC, Intel Xeon).", "rev-vdW-DF2 force constants of an adsorbate by finite differences in the DFT code (68 atoms): 238 s on 16 vCPUs (Intel Xeon)."]}